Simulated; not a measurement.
{"formula": "ZrNbFe2", "space_group": "Fm-3m", "property": "plasma frequency and Fermi velocity", "method": {"name": "r²SCAN", "program": "The DFT code and BoltzTraP2 26.3.1", "known_error": "In our tests on 28 metals, its plasma frequencies missed the measured ones by 13% in the median and were mostly too high, most of all in the magnets Fe and FeSn, at 1.7 and 2.6 times the measured."}, "notes": ["BoltzTraP2 interpolated the bands from 396 irreducible k-points. The sums over the Fermi surface are at 300 K, without spin–orbit coupling, averaged over magnetic domains. The plasma frequency is Drude's, unscreened. All electrons are taken to have one mean free path λ, which isn't calculated. Correlations that make electrons heavier are left out.", "These are the figures of the magnetic order that is given, and can change much with that order.", "The remaining notes are on the crystal's structure and ground state.", "r²SCAN puts the magnetic metals Cr, Fe and Co too low in energy beside many of their compounds, so one that has been made can seem unstable, most of all where that element is among its competing phases.", "r²SCAN can give a metal moments that are too large, or that the real one lacks, and can choose the wrong order."], "caution": "The crystal's structure or ground state is in some doubt; see the notes after the results.", "values": {"plasma_frequency_eV": 3.91, "rms_fermi_velocity_1e5_m_per_s": 3.5, "resistivity_times_mean_free_path_1e-16_ohm_m2": 11.9}, "structure": {"cell": {"a": 6.26}, "sites": [["Zr", "4a", 0, 0, 0], ["Nb", "4b", 0.5, 0.5, 0.5], ["Fe", "8c", 0.25, 0.25, 0.25]], "relaxed_in": "r²SCAN", "starting_structure": "a calculated one from the Alexandria database"}, "ground_state": {"method": "r²SCAN", "program": "dft", "energy_above_hull_meV_per_atom": 176, "magnetic_order": "antiferromagnetic"}, "notes_on_the_results": {"notes": ["On their own k-mesh, these sums have 0.73 states per eV and atom at the Fermi level.", "The remaining notes are on the crystal's structure and ground state.", "In its magnetic order, a distortion strains the crystal by up to 1.6%, which is averaged out in the structure that is given."]}, "run_times": {"this_property": ["r²SCAN single point with band energies, 5 runs (8 atoms, 1,728 k-points, spin-polarised): from 15 s (bands at 72 k-points) to 25 s (bands at 320 k-points) on 16 vCPUs (AMD EPYC), summing to 1.7 min.", "BoltzTraP2, band interpolation and Boltzmann transport, 3 runs (8 atoms): from 4 s (14 bands, 72 irreducible k-points) to 7 s (14 bands, 396 irreducible k-points) on 4 vCPUs (AMD EPYC), summing to 18 s.", "Together these used 29 vCPU-minutes."]}}